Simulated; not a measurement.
{"material": "W(110) on MgTiO₃(10−14) (ilmenite structure)", "family": "metal films on oxides and halides", "design": {"metal": "W(110)", "substrate": "MgTiO3(10-14)"}, "interface": "W(110) on MgTiO₃(10−14) (ilmenite structure)", "metal_structure": "bcc", "model": "A clean film on a clean face, at 0 K. It is strained to a common cell with at least six of its atoms to a layer, and never to a smaller one or a multiple of that, even where the two lattices match, so it usually meets the face at many different sites. The work of adhesion is the work to part them, or twice the metal's surface energy if that is less. The contact angle follows from it by the Young–Dupré equation.", "method": "r²SCAN+rVV10 with PAW at 450 eV, in the DFT code. The learned potential PET-MAD searched for the face's reconstruction and the film's placing, and DFT relaxed the lowest that it found, with the ceramic's lower half held and the film's outer layers rigid. There is no dipole correction. Each material's crystal and surface energy, and an insulator's band edges, were calculated once beforehand, and aren't among this design's timed runs.", "check_against_measurements": {"summary": "The work of adhesion was compared with published wetting, mostly read at second hand (Harding 1970, Ogino 1973, Li 1992, Gladkikh 2015, and others). Nearly all is of liquid drops, whose works were divided by 0.78, the median ratio of the liquids' measured tensions to the calculated surface energies. On 46 pairs, changes were 0.73 J/m² off, against 0.84 for predicting none, but changes of substrate alone were no better than predicting none, and Fe, Co and Ni on silica came out about 1 J/m² too low. So the least change is supported only for a change of metal. A single contact angle, fitted to all pairs, does better, at 0.60. Pairs that reacted in the laboratory were left out, though some are allowed here, such as Ti on MgO. The angle was not scored, and the height and the barrier are unchecked. Three pairs that were found later, on Y₂O₃ and BaTiO₃, were missed by 0.4 to 0.6 J/m², and leave those figures nearly as they are. Only 16 of the listed crystals were compared, so the rest are unchecked, as are films of Sb, Bi and compounds.", "properties": {"work of adhesion": {"bar": "missed, with an error in a change of 0.73 J/m² where at most 0.45 was allowed, and 73% of signs right where 80% were needed", "least_change_taken_as_resolved": "0.8 J/m²"}}, "failed": {"a work of adhesion's change between two substrates": "an error in a change of 0.68 J/m², against a bar of 0.45 and 0.60 for predicting no change"}}, "warnings": ["A barrier below about 1 eV may be no barrier at all, since r²SCAN's Fermi level stops near its own conduction edge, which lies up to 0.8 eV below HSE06's.", "There is no Hubbard U, and no spin unless the metal is a magnet, so electrons that pass to the oxide's cations are poorly described."], "caution": "Some of these results are doubtful; see the notes after them.", "work_of_adhesion_J_per_m2": 1.54, "work_to_part_J_per_m2": 1.54, "work_to_part_before_sides_relax_J_per_m2": 2.96, "work_to_part_by_PET_MAD_J_per_m2": 1.11, "given_back_as_sides_relax_J_per_m2": {"film": 0.33, "ceramic": 1.09}, "contact_angle_degrees": 127, "metal_surface_energy_J_per_m2": 3.91, "ceramic_surface_energy_mean_of_both_faces_J_per_m2": 1.35, "first_layer_above_highest_ceramic_atom_angstrom": 1.38, "first_layer_to_nearest_ceramic_atom": {"W–O": {"least_angstrom": 1.93, "mean_angstrom": 2.59, "film_atoms": 11, "film_atoms_near_the_least": 7, "near_means_within_angstrom": 0.35}, "W–Mg": {"least_angstrom": 2.91, "mean_angstrom": 3.48, "film_atoms": 11, "film_atoms_near_the_least": 5, "near_means_within_angstrom": 0.35}, "W–Ti": {"least_angstrom": 2.74, "mean_angstrom": 3.39, "film_atoms": 11, "film_atoms_near_the_least": 2, "near_means_within_angstrom": 0.35}}, "in_the_top_angstrom_of_a_cell_of_the_bare_face": "3 O and 1 Ti", "area_angstrom2": 74.9, "film_principal_strains": [0.0019, -0.038], "angle_as_laid_between_film_shortest_in_plane_bond_and_face_shortest_repeat_degrees": 30.5, "k_mesh": [5, 2, 1], "electron_barrier_with_HSE06_edges_eV": 0.99, "ceramic_HSE06_gap_on_its_mesh_eV": 5.34, "barrier_range_over_the_middle_atoms_eV": 0.41, "barrier_definition": "The bulk's HSE06 conduction edge, lined up on the electrostatic potential at the slab's middle atoms, less the slab's r²SCAN+rVV10 Fermi level. The range is the span of those atoms' line-ups. That span is between single sites of a thin, relaxed slab, and isn't the mean's error. In 173 test designs the innermost atoms alone moved the mean by at most about 0.25 eV.", "bulk_HSE06_and_r2SCAN_edges_seconds_on_16_CPUs": 20, "crystals": ["MgTiO₃ is indexed in R-3, with a = 5.043 Å, c = 13.833 Å, as DFT relaxed it. It started from the Crystallography Open Database's entry 9003758, which PET-MAD relaxed first."], "structure_relaxed_by_PET_MAD": {"cell_angstrom": [[2.833, 4.172, 0.0], [-12.291, 8.345, 0.0], [0.0, 0.0, 30.016]], "elements": ["O", "O", "O", "O", "O", "O", "Mg", "Mg", "Ti", "Ti", "Ti", "Ti", "Mg", "Mg", "O", "O", "O", "O", "O", "O", "O", "O", "O", "O", "O", "O", "Mg", "Mg", "Ti", "Ti", "Ti", "Ti", "Mg", "Mg", "O", "O", "O", "O", "O", "O", "O", "O", "O", "O", "O", "O", "Mg", "Mg", "Ti", "Ti", "Ti", "Ti", "Mg", "Mg", "O", "O", "O", "O", "O", "O", "O", "O", "O", "O", "O", "O", "Mg", "Mg", "Ti", "Ti", "Ti", "Ti", "Mg", "Mg", "O", "O", "O", "O", "O", "O", "W", "W", "W", "W", "W", "W", "W", "W", "W", "W", "W", "W", "W", "W", "W", "W", "W", "W", "W", "W", "W", "W", "W", "W", "W", "W", "W", "W", "W", "W", "W", "W", "W", "W", "W", "W", "W", "W", "W", "W", "W", "W", "W", "W"], "positions_angstrom": [[-0.934, 2.451, 5.5], [-7.08, 6.624, 5.5], [-3.63, 3.218, 6.184], [-9.776, 7.39, 6.184], [1.459, 4.124, 6.15], [-4.686, 8.296, 6.15], [-5.586, 3.898, 6.618], [-11.731, 8.07, 6.618], [-2.428, 1.843, 6.478], [-8.574, 6.015, 6.478], [0.164, 3.041, 6.797], [-5.982, 7.214, 6.797], [-2.908, 4.89, 7.056], [-9.054, 9.063, 7.056], [-0.916, 4.713, 7.119], [-7.061, 8.885, 7.119], [-4.874, 5.633, 7.176], [-11.02, 9.806, 7.176], [-1.518, 2.239, 8.0], [-7.664, 6.412, 8.0], [-2.752, 6.767, 8.139], [-8.897, 10.94, 8.139], [0.715, 3.43, 8.873], [-5.43, 7.602, 8.873], [-3.309, 4.28, 8.94], [-9.455, 8.452, 8.94], [-1.298, 3.95, 9.203], [-7.443, 8.123, 9.203], [-4.438, 6.082, 9.178], [-10.583, 10.254, 9.178], [-1.737, 7.272, 9.631], [-7.882, 11.445, 9.631], [-1.51, 1.04, 9.638], [-7.656, 5.212, 9.638], [-5.668, 4.873, 9.895], [-11.813, 9.045, 9.895], [-0.72, 5.748, 9.95], [-6.866, 9.921, 9.95], [-3.394, 6.539, 10.678], [-9.54, 10.712, 10.678], [-1.357, 2.782, 10.856], [-7.502, 6.955, 10.856], [-4.019, 3.541, 11.608], [-10.173, 7.752, 11.633], [0.936, 4.451, 11.641], [-5.227, 8.636, 11.627], [-3.244, 8.242, 11.881], [-9.344, 12.479, 11.923], [-3.012, 2.034, 11.926], [-9.135, 6.231, 11.907], [-0.346, 3.306, 12.324], [-6.498, 7.47, 12.311], [-3.4, 5.341, 12.275], [-9.491, 9.525, 12.327], [-1.432, 4.994, 12.633], [-7.539, 9.227, 12.672], [0.757, 1.781, 12.726], [-5.513, 5.876, 12.588], [-1.981, 2.474, 13.462], [-8.109, 6.727, 13.384], [-3.314, 7.056, 13.536], [-9.312, 11.431, 13.771], [0.171, 3.774, 14.29], [-5.974, 7.848, 14.296], [-3.908, 4.499, 14.285], [-9.762, 8.949, 14.429], [-1.93, 4.2, 14.613], [-7.84, 8.549, 14.715], [1.348, 2.358, 14.518], [-4.907, 6.265, 14.424], [-2.285, 7.529, 15.224], [-8.077, 11.928, 15.254], [0.896, 5.453, 15.12], [-5.206, 9.573, 14.89], [0.212, 1.156, 15.474], [-6.18, 5.171, 15.48], [-1.404, 5.876, 15.477], [-6.997, 10.343, 15.403], [-3.998, 6.816, 15.89], [-10.482, 11.496, 16.325], [-6.244, 12.974, 17.824], [-6.482, 10.399, 17.468], [-3.761, 11.947, 17.822], [-8.743, 14.138, 17.513], [-8.988, 11.433, 17.829], [-11.145, 15.393, 17.814], [-11.359, 12.714, 17.849], [-13.519, 16.567, 17.896], [-10.877, 18.055, 17.51], [-16.088, 17.71, 17.604], [-13.439, 19.19, 17.826], [-4.852, 13.832, 20.002], [-5.022, 11.169, 19.982], [-5.197, 8.558, 19.973], [-7.359, 14.962, 20.058], [-7.524, 12.304, 19.994], [-9.823, 16.123, 20.025], [-9.995, 13.458, 20.009], [-12.29, 17.29, 20.04], [-12.482, 14.612, 20.028], [-14.826, 18.414, 20.021], [-14.963, 15.763, 20.017], [-6.182, 13.087, 22.28], [-6.352, 10.432, 22.28], [-3.689, 11.949, 22.28], [-8.674, 14.225, 22.28], [-8.844, 11.57, 22.28], [-11.166, 15.363, 22.28], [-11.336, 12.708, 22.28], [-13.658, 16.501, 22.28], [-10.996, 18.018, 22.28], [-16.151, 17.639, 22.28], [-13.488, 19.156, 22.28], [-4.85, 13.846, 24.516], [-5.021, 11.191, 24.516], [-5.191, 8.536, 24.516], [-7.342, 14.984, 24.516], [-7.513, 12.329, 24.516], [-9.835, 16.122, 24.516], [-10.005, 13.467, 24.516], [-12.327, 17.26, 24.516], [-12.497, 14.605, 24.516], [-14.819, 18.398, 24.516], [-14.99, 15.742, 24.516]]}, "structure_relaxed_by_DFT": {"cell_angstrom": [[2.833, 4.172, 0.0], [-12.291, 8.345, 0.0], [0.0, 0.0, 30.016]], "elements": ["O", "O", "O", "O", "O", "O", "Mg", "Mg", "Ti", "Ti", "Ti", "Ti", "Mg", "Mg", "O", "O", "O", "O", "O", "O", "O", "O", "O", "O", "O", "O", "Mg", "Mg", "Ti", "Ti", "Ti", "Ti", "Mg", "Mg", "O", "O", "O", "O", "O", "O", "O", "O", "O", "O", "O", "O", "Mg", "Mg", "Ti", "Ti", "Ti", "Ti", "Mg", "Mg", "O", "O", "O", "O", "O", "O", "O", "O", "O", "O", "O", "O", "Mg", "Mg", "Ti", "Ti", "Ti", "Ti", "Mg", "Mg", "O", "O", "O", "O", "O", "O", "W", "W", "W", "W", "W", "W", "W", "W", "W", "W", "W", "W", "W", "W", "W", "W", "W", "W", "W", "W", "W", "W", "W", "W", "W", "W", "W", "W", "W", "W", "W", "W", "W", "W", "W", "W", "W", "W", "W", "W", "W", "W", "W", "W"], "positions_angstrom": [[-0.934, 2.451, 5.5], [-7.08, 6.624, 5.5], [-3.63, 3.218, 6.184], [-9.776, 7.39, 6.184], [1.459, 4.124, 6.15], [-4.686, 8.296, 6.15], [-5.586, 3.898, 6.618], [-11.731, 8.07, 6.618], [-2.428, 1.843, 6.478], [-8.574, 6.015, 6.478], [0.164, 3.041, 6.797], [-5.982, 7.214, 6.797], [-2.908, 4.89, 7.056], [-9.054, 9.063, 7.056], [-0.916, 4.713, 7.119], [-7.061, 8.885, 7.119], [-4.874, 5.633, 7.176], [-11.02, 9.806, 7.176], [-1.518, 2.239, 8.0], [-7.664, 6.412, 8.0], [-2.752, 6.767, 8.139], [-8.897, 10.94, 8.139], [0.715, 3.43, 8.873], [-5.43, 7.602, 8.873], [-3.309, 4.28, 8.94], [-9.455, 8.452, 8.94], [-1.298, 3.95, 9.203], [-7.443, 8.123, 9.203], [-4.438, 6.082, 9.178], [-10.583, 10.254, 9.178], [-1.737, 7.272, 9.631], [-7.882, 11.445, 9.631], [-1.51, 1.04, 9.638], [-7.656, 5.212, 9.638], [-5.668, 4.873, 9.895], [-11.813, 9.045, 9.895], [-0.72, 5.748, 9.95], [-6.866, 9.921, 9.95], [-3.394, 6.539, 10.678], [-9.54, 10.712, 10.678], [-1.357, 2.782, 10.856], [-7.502, 6.955, 10.856], [-4.019, 3.546, 11.584], [-10.167, 7.764, 11.614], [0.939, 4.445, 11.617], [-5.224, 8.635, 11.604], [-3.244, 8.238, 11.894], [-9.348, 12.476, 11.95], [-3.005, 2.031, 11.928], [-9.135, 6.241, 11.912], [-0.314, 3.28, 12.335], [-6.483, 7.472, 12.317], [-3.385, 5.332, 12.28], [-9.499, 9.546, 12.368], [-1.421, 4.997, 12.617], [-7.538, 9.229, 12.652], [0.754, 1.761, 12.71], [-5.512, 5.875, 12.559], [-1.981, 2.473, 13.44], [-8.104, 6.726, 13.367], [-3.298, 7.043, 13.511], [-9.305, 11.381, 13.719], [0.183, 3.762, 14.267], [-5.966, 7.841, 14.276], [-3.897, 4.506, 14.262], [-9.757, 8.944, 14.479], [-1.916, 4.206, 14.583], [-7.831, 8.563, 14.693], [1.347, 2.324, 14.581], [-4.903, 6.235, 14.41], [-2.288, 7.525, 15.194], [-8.109, 11.868, 15.21], [0.886, 5.448, 15.094], [-5.202, 9.57, 14.87], [0.191, 1.127, 15.446], [-6.179, 5.164, 15.416], [-1.4, 5.882, 15.445], [-6.982, 10.339, 15.341], [-3.998, 6.831, 15.857], [-10.53, 11.509, 16.32], [-6.236, 12.982, 17.759], [-6.497, 10.389, 17.484], [-3.766, 11.93, 17.776], [-8.763, 14.166, 17.561], [-8.954, 11.472, 17.786], [-11.211, 15.383, 17.769], [-11.389, 12.741, 17.807], [-13.581, 16.565, 17.868], [-10.92, 18.01, 17.483], [-16.104, 17.692, 17.621], [-13.471, 19.187, 17.783], [-4.882, 13.84, 19.936], [-5.051, 11.17, 19.932], [-5.214, 8.546, 19.927], [-7.392, 14.96, 19.986], [-7.541, 12.312, 19.943], [-9.86, 16.122, 19.951], [-10.025, 13.45, 19.955], [-12.321, 17.289, 19.987], [-12.515, 14.61, 19.975], [-14.85, 18.406, 19.98], [-14.997, 15.755, 19.971], [-6.204, 13.089, 22.229], [-6.374, 10.433, 22.229], [-3.712, 11.951, 22.229], [-8.696, 14.226, 22.229], [-8.867, 11.571, 22.229], [-11.188, 15.364, 22.229], [-11.359, 12.709, 22.229], [-13.681, 16.502, 22.229], [-11.018, 18.02, 22.229], [-16.173, 17.64, 22.229], [-13.51, 19.158, 22.229], [-4.873, 13.847, 24.464], [-5.043, 11.192, 24.464], [-5.213, 8.537, 24.464], [-7.365, 14.985, 24.464], [-7.535, 12.33, 24.464], [-9.857, 16.123, 24.464], [-10.028, 13.468, 24.464], [-12.349, 17.261, 24.464], [-12.52, 14.606, 24.464], [-14.842, 18.399, 24.464], [-15.012, 15.744, 24.464]]}, "notes_on_the_results": {"warnings": ["The ceramic's top, from which the height is taken, is at its highest O, and 0.29 Å above the bare face's. Of the atoms in its outer 1 Å, 1 of 6 O has risen by 0.29 Å, 2 of 2 Ti have risen by 0.14 to 0.16 Å, 1 of 1 Mg has risen by 0.18 Å and 1 of 6 O has sunk by 0.17 Å. The rest have kept their heights within 0.1 Å."]}, "run_times": ["search of a film's placings with PET-MAD (124 atoms): 79 s on 16 vCPUs (Intel Xeon).", "r²SCAN+rVV10 relaxation of a slab, 5 runs (44 to 124 atoms): 59 to 591 s each on 16 vCPUs (AMD EPYC, Intel Xeon).", "r²SCAN+rVV10 levels of a slab (124 atoms): 102 s on 16 vCPUs (Intel Xeon)."]}